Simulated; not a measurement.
{"material": "amorphous SiO₂/largely crystalline HfO₂ with an oxide layer of 50% Ca and 50% U", "family": "dipole layers between amorphous silica and largely crystalline hafnia", "design": {"dopant": "U", "codopant": "Ca", "share": 50}, "added_cations_1e14_per_cm2": {"Ca": 3.63, "U": 3.63}, "method": "Learned potentials made this structure. NEP89 quenched the two films, and PET-MAD relaxed them, and then, with every mass set to 25 u, melted the middle of the stack at 5000 K, held it at 3200 K for 4.5 ps, cooled it to 1400 K in 9 ps and then to 100 K, and relaxed it. r²SCAN at 500 eV (PAW, Γ point, dipole correction) then relaxed it for up to 12 steps, towards 0.12 eV/Å. Atoms tagged 0 stayed where the potentials put them, and those tagged 2 moved as one body. The undoped stacks' and crystalline oxides' values were calculated beforehand in the DFT code, with the same PAW files. A threshold shift is the vacuum step of a blank, which is the same stack with a layer of HfO₂, less this stack's.", "check_against_measurements": "This method missed its check: for six elements, differences between mean shifts were 0.32 V off, where 0.25 was allowed and predicting no change gives 0.44. That supports a large change's direction, and not its size. The other quantities are unchecked. No measured shift was compared for Ca. No measured shift was compared for U.", "limits": "There is no silicon channel, gate metal or fixed charge, and the layer was put at the interface by hand. The potentials have no explicit long-range electrostatics. PET-MAD's energies favour large dipoles more than r²SCAN's do, so it probably exaggerates differences between layers. The slab's free faces can set its gap. The melt's height is fixed by an assumed volume for each oxide, which the added thickness mostly repeats.", "note": "This is one small glass. Its step scatters from glass to glass by 0.6 to 1.2 V, depending on the layer, so only the mean of many is a prediction. A state's shares are as the DFT code divides it among the atoms, and another division would give other shares.", "zero_of_the_shifts": "The blank only adds HfO₂ to HfO₂, which should shift nothing, yet its vacuum step lies 0.26 ± 0.05 V from that of the stack with no layer, for an unknown cause. So the zero of these shifts is unsure by about that much, and those from the blank were mostly more negative than the measured ones.", "threshold_shift_of_all_cells_V": {"mean": -0.321, "standard_error": 0.074, "cells": 124, "mean_from_the_stack_with_no_layer": -0.041}, "r2SCAN": {"vacuum_step_hafnia_less_silica_eV": -0.655, "slab_gap_eV": 0.914, "highest_filled_state_shares": {"O": 0.94, "Si": 0.04, "Hf": 0.0, "Ca": 0.02, "U": 0.0}, "lowest_empty_state_shares": {"O": 0.11, "Si": 0.0, "Hf": 0.0, "Ca": 0.0, "U": 0.88}, "threshold_shift_V": -0.763, "largest_force_left_eV_per_angstrom": 0.116, "dopants": {"Ca": {"effective_coordination_number": 4.69, "oxygen_bond_angstrom": 2.355, "share_of_its_oxygens_on_Si": 0.45, "share_of_its_oxygens_on_Hf": 0.45}, "U": {"effective_coordination_number": 5.24, "oxygen_bond_angstrom": 2.069, "share_of_its_oxygens_on_Si": 0.4, "share_of_its_oxygens_on_Hf": 0.4}}, "Si_O_Si_bridges": 42, "oxygens_on_one_Si": 13, "O_O_bonds": 0}, "structure_from_the_learned_potentials": {"cell_angstrom": [10.5, 10.5, 30.0], "elements": "O O O O O O Si O O O O O Si Si O O Si O O Si O O Si Si O O O Si O Si Si O O O O O Si O O O Si O O Si Si Si O Si Si Si Si Si O O Si Si O O O O O Si O O Si O O O O O O O Hf O Hf Hf O Hf Hf Hf O Hf O O O O O O O Hf Hf O Hf Hf O O O O Hf O O O Hf O O O O Hf O O O O O Hf O O O Hf Hf Hf O Hf O O O Hf Hf O O O O O O O O O O Hf Hf O O O Hf O O O O O O O Ca O O O O O U U Ca O Ca O O O Ca U U O", "tags": "110111010000111101000011111101010110011010100010111110011111100110000001211121212222122121212111212211212112111221112111122221221122122221211122111111111111111111111111", "positions_angstrom": [[6.145, 3.58, 11.244], [4.137, 10.123, 17.074], [5.738, 10.232, 6.586], [9.688, 4.476, 13.996], [8.446, 4.742, 10.451], [4.299, 2.391, 9.825], [6.43, 6.566, 7.814], [6.826, 4.967, 14.872], [1.25, 0.537, 7.699], [0.655, 1.933, 5.579], [3.642, 8.702, 7.024], [6.142, 5.999, 9.336], [7.614, 10.394, 12.982], [4.884, 6.43, 10.266], [10.046, 1.187, 9.323], [4.494, 9.268, 13.277], [0.728, 7.141, 8.215], [1.998, 1.74, 9.975], [9.621, 7.134, 5.669], [8.644, 1.46, 8.553], [10.139, 5.967, 7.973], [3.02, 0.403, 5.906], [0.299, 5.235, 13.082], [9.097, 2.988, 13.709], [5.728, 7.074, 14.073], [8.354, 2.906, 12.295], [8.486, 7.442, 10.377], [7.699, 3.381, 10.882], [0.461, 9.756, 5.473], [5.61, 8.127, 12.859], [0.999, 1.764, 8.736], [1.244, 6.198, 13.985], [2.16, 6.698, 7.563], [1.045, 7.575, 9.744], [3.711, 3.203, 12.294], [4.944, 6.432, 7.1], [1.363, 0.512, 6.083], [7.817, 2.4, 9.579], [7.017, 8.89, 12.765], [7.773, 0.113, 8.327], [3.464, 0.858, 9.925], [8.379, 9.39, 6.157], [10.404, 6.847, 18.693], [7.14, 9.61, 7.214], [4.124, 10.233, 6.964], [3.674, 7.267, 7.735], [6.212, 0.792, 13.177], [10.28, 2.947, 6.564], [8.604, 6.16, 11.267], [7.232, 6.318, 14.075], [1.879, 8.541, 10.77], [4.573, 3.522, 10.916], [8.516, 0.224, 11.753], [0.056, 8.493, 7.62], [9.87, 8.713, 6.167], [4.672, 0.372, 12.939], [2.707, 7.745, 11.94], [10.125, 6.112, 11.935], [0.069, 8.895, 15.147], [8.376, 7.115, 14.787], [10.365, 1.941, 13.618], [9.252, 5.818, 6.616], [8.962, 2.128, 7.102], [5.301, 7.364, 11.488], [7.515, 4.018, 15.964], [9.746, 4.379, 5.973], [3.961, 7.389, 9.33], [6.796, 8.162, 7.877], [7.65, 5.815, 7.022], [4.055, 0.388, 8.457], [0.745, 3.134, 7.879], [2.524, 9.804, 10.065], [5.26, 6.51, 22.996], [7.454, 4.202, 19.661], [1.664, 2.602, 17.116], [1.558, 5.445, 19.16], [5.259, 2.626, 24.47], [6.977, 7.831, 20.197], [3.51, 3.922, 24.1], [2.316, 10.058, 18.425], [1.76, 2.626, 24.472], [7.011, 9.173, 24.097], [0.01, 0.143, 22.711], [7.01, 2.672, 22.515], [1.512, 0.422, 16.645], [5.262, 7.878, 24.467], [5.26, 10.318, 24.522], [2.871, 8.087, 18.064], [3.508, 2.671, 22.515], [4.914, 4.516, 17.962], [3.51, 9.172, 24.097], [9.004, 10.325, 17.084], [7.008, 3.922, 24.1], [0.259, 2.749, 20.463], [10.334, 2.141, 16.134], [0.442, 9.638, 19.222], [3.51, 0.144, 22.708], [3.194, 9.648, 20.131], [8.758, 6.508, 22.998], [0.013, 7.923, 22.511], [10.268, 4.588, 19.932], [8.865, 1.653, 20.782], [0.01, 9.17, 24.099], [1.688, 1.368, 20.967], [3.511, 5.395, 22.71], [8.353, 0.086, 14.453], [5.379, 8.432, 19.051], [1.759, 6.508, 22.995], [7.33, 1.25, 18.688], [2.04, 3.11, 15.031], [1.538, 0.006, 13.855], [8.76, 7.877, 24.468], [8.759, 10.319, 24.527], [6.847, 2.428, 20.23], [5.261, 1.287, 20.928], [4.833, 6.316, 16.777], [0.011, 2.67, 22.518], [9.158, 0.407, 19.0], [10.322, 8.021, 20.317], [3.494, 2.149, 20.341], [0.083, 1.904, 18.671], [5.261, 1.259, 22.997], [3.511, 7.921, 22.513], [1.76, 5.068, 24.523], [5.259, 5.068, 24.524], [8.75, 5.391, 18.815], [1.76, 1.258, 22.999], [8.761, 2.627, 24.472], [7.529, 6.957, 18.488], [6.452, 9.036, 16.363], [8.756, 5.068, 24.526], [7.008, 5.394, 22.71], [2.109, 3.728, 20.11], [7.013, 7.923, 22.512], [1.759, 7.876, 24.466], [7.012, 0.146, 22.709], [1.761, 10.318, 24.525], [3.703, 7.712, 20.141], [0.009, 3.922, 24.101], [3.509, 3.692, 17.023], [3.561, 5.812, 19.081], [8.727, 6.735, 20.829], [8.762, 1.26, 23.0], [0.008, 5.394, 22.712], [0.669, 8.982, 11.872], [8.083, 2.755, 15.015], [4.99, 3.342, 19.573], [4.104, 5.057, 10.593], [1.183, 4.592, 17.402], [2.838, 7.918, 15.151], [6.882, 0.872, 16.368], [1.194, 3.991, 12.47], [5.356, 6.794, 20.941], [6.33, 3.404, 16.89], [8.526, 9.24, 20.06], [8.592, 4.731, 16.943], [1.675, 8.414, 13.664], [2.129, 2.309, 13.204], [8.592, 8.043, 16.625], [3.749, 1.216, 13.972], [9.374, 9.382, 10.346], [7.544, 5.998, 12.51], [1.684, 6.97, 20.714], [2.855, 1.564, 18.524], [2.591, 5.461, 15.694], [4.701, 8.308, 16.878], [10.328, 0.363, 15.398], [4.067, 0.584, 11.463]]}, "structure_after_r2SCAN": {"cell_angstrom": [10.5, 10.5, 30.0], "elements": "O O O O O O Si O O O O O Si Si O O Si O O Si O O Si Si O O O Si O Si Si O O O O O Si O O O Si O O Si Si Si O Si Si Si Si Si O O Si Si O O O O O Si O O Si O O O O O O O Hf O Hf Hf O Hf Hf Hf O Hf O O O O O O O Hf Hf O Hf Hf O O O O Hf O O O Hf O O O O Hf O O O O O Hf O O O Hf Hf Hf O Hf O O O Hf Hf O O O O O O O O O O Hf Hf O O O Hf O O O O O O O Ca O O O O O U U Ca O Ca O O O Ca U U O", "tags": "110111010000111101000011111101010110011010100010111110011111100110000001211121212222122121212111212211212112111221112111122221221122122221211122111111111111111111111111", "positions_angstrom": [[6.204, 3.626, 11.224], [4.349, 9.918, 16.906], [5.738, 10.232, 6.586], [9.815, 4.352, 13.89], [8.51, 4.707, 10.334], [4.347, 2.357, 9.853], [6.43, 6.566, 7.814], [6.968, 4.817, 14.733], [1.25, 0.537, 7.699], [0.655, 1.933, 5.579], [3.642, 8.702, 7.024], [6.142, 5.999, 9.336], [7.71, 10.318, 12.872], [4.88, 6.409, 10.256], [10.05, 1.208, 9.33], [4.603, 9.193, 13.258], [0.728, 7.141, 8.215], [2.022, 1.752, 9.965], [9.621, 7.134, 5.669], [8.644, 1.46, 8.553], [10.139, 5.967, 7.973], [3.02, 0.403, 5.906], [0.414, 5.118, 12.98], [9.209, 2.878, 13.578], [5.886, 6.998, 14.047], [8.45, 2.853, 12.174], [8.606, 7.393, 10.299], [7.742, 3.38, 10.816], [0.461, 9.756, 5.473], [5.725, 8.052, 12.837], [0.999, 1.764, 8.736], [1.372, 6.066, 13.884], [2.16, 6.698, 7.563], [1.064, 7.581, 9.73], [3.824, 3.162, 12.297], [4.944, 6.432, 7.1], [1.363, 0.512, 6.083], [7.771, 2.388, 9.53], [7.119, 8.814, 12.675], [7.773, 0.113, 8.327], [3.478, 0.847, 9.921], [8.379, 9.39, 6.157], [10.58, 6.626, 18.527], [7.14, 9.61, 7.214], [4.124, 10.233, 6.964], [3.674, 7.267, 7.735], [6.311, 0.712, 13.102], [10.28, 2.947, 6.564], [8.715, 6.101, 11.174], [7.376, 6.2, 13.995], [1.924, 8.515, 10.744], [4.64, 3.52, 10.899], [8.554, 0.183, 11.616], [0.056, 8.493, 7.62], [9.87, 8.713, 6.167], [4.767, 0.296, 12.916], [2.796, 7.687, 11.858], [10.24, 5.981, 11.824], [0.264, 8.712, 15.018], [8.545, 6.963, 14.696], [10.467, 1.817, 13.475], [9.252, 5.818, 6.616], [8.962, 2.128, 7.102], [5.343, 7.294, 11.489], [7.645, 3.845, 15.819], [9.746, 4.379, 5.973], [3.961, 7.389, 9.33], [6.796, 8.162, 7.877], [7.65, 5.815, 7.022], [4.055, 0.388, 8.457], [0.745, 3.134, 7.879], [2.513, 9.823, 10.08], [5.462, 6.236, 22.825], [7.642, 3.968, 19.513], [1.844, 2.391, 17.036], [1.716, 5.215, 19.015], [5.461, 2.352, 24.298], [7.165, 7.591, 20.048], [3.711, 3.648, 23.928], [2.499, 9.824, 18.266], [1.962, 2.353, 24.3], [7.213, 8.9, 23.926], [0.212, -0.13, 22.54], [7.211, 2.399, 22.344], [1.652, 0.264, 16.496], [5.464, 7.605, 24.296], [5.461, 10.045, 24.35], [3.069, 7.865, 17.854], [3.71, 2.398, 22.343], [5.067, 4.311, 17.824], [3.712, 8.899, 23.926], [9.188, 10.153, 16.922], [7.209, 3.649, 23.928], [0.465, 2.516, 20.317], [10.468, 2.007, 16.037], [0.617, 9.4, 19.038], [3.712, -0.129, 22.536], [3.343, 9.382, 19.96], [8.96, 6.235, 22.826], [0.215, 7.649, 22.34], [10.452, 4.347, 19.774], [9.07, 1.404, 20.614], [0.212, 8.896, 23.927], [1.893, 1.126, 20.792], [3.713, 5.121, 22.539], [8.496, -0.043, 14.316], [5.554, 8.199, 18.904], [1.961, 6.235, 22.824], [7.517, 1.02, 18.542], [2.125, 2.923, 14.874], [1.664, -0.085, 13.774], [8.962, 7.604, 24.297], [8.961, 10.046, 24.355], [7.035, 2.197, 20.086], [5.459, 1.034, 20.751], [5.034, 6.09, 16.639], [0.212, 2.396, 22.346], [9.351, 0.181, 18.871], [10.505, 7.789, 20.16], [3.702, 1.916, 20.186], [0.295, 1.669, 18.528], [5.463, 0.986, 22.825], [3.713, 7.648, 22.341], [1.961, 4.794, 24.351], [5.461, 4.795, 24.353], [8.926, 5.157, 18.671], [1.962, 0.985, 22.828], [8.963, 2.354, 24.301], [7.698, 6.716, 18.342], [6.666, 8.83, 16.276], [8.958, 4.795, 24.354], [7.21, 5.121, 22.538], [2.299, 3.48, 19.903], [7.215, 7.65, 22.34], [1.961, 7.603, 24.295], [7.214, -0.127, 22.538], [1.962, 10.044, 24.353], [3.889, 7.456, 20.002], [0.211, 3.649, 23.93], [3.666, 3.48, 16.869], [3.722, 5.585, 18.908], [8.921, 6.488, 20.652], [8.964, 0.986, 22.829], [0.209, 5.121, 22.54], [0.728, 8.888, 11.879], [8.219, 2.596, 14.871], [5.187, 3.12, 19.423], [4.102, 5.028, 10.569], [1.34, 4.382, 17.247], [3.01, 7.72, 15.034], [6.98, 0.684, 16.305], [1.329, 3.871, 12.385], [5.55, 6.534, 20.766], [6.475, 3.198, 16.734], [8.717, 9.001, 19.896], [8.734, 4.534, 16.791], [1.799, 8.27, 13.62], [2.245, 2.16, 13.076], [8.827, 7.833, 16.558], [3.867, 1.151, 13.962], [9.468, 9.332, 10.262], [7.656, 5.943, 12.415], [1.87, 6.731, 20.539], [3.074, 1.309, 18.362], [2.744, 5.277, 15.594], [4.913, 8.092, 16.739], [10.461, 0.257, 15.261], [4.062, 0.555, 11.481]]}, "run_times": ["melt and quench of 2 cells with the learned potential PET-MAD, 64 runs (168 atoms): 3,967 to 7,503 s each on 4 vCPUs (AMD EPYC).", "r²SCAN relaxation, 128 runs (168 atoms): 435 to 2,648 s each on 16 vCPUs (AMD EPYC, Intel Xeon).", "HSE06 single point, 4 runs (168 atoms): 721 to 2,052 s each on 16 vCPUs (AMD EPYC, Intel Xeon)."]}